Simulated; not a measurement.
{"formula": "Ca2RuO4", "space_group": "I4/mmm", "property": "magnetic ground state among collinear orders", "method": {"name": "r²SCAN", "program": "dft", "known_error": "On oxides and halides that come out as metals without a U in our tests, it told rightly whether a magnet has a net moment or is an antiferromagnet in 25 of 44, and gave moments to 32 of 38 that have no magnetic order. Its competing phases and elements may have used any of our builds. Put on one zero, their energies agreed within 0.13 meV per atom in nine of ten, but about one magnetic run in fifty ended in another state."}, "notes": ["The moments are spins alone, and a site's is that within a sphere whose radius is about 0.4 of its atom's shortest bond. That holds only a third to three quarters of a 4d or 5d ion's spin.", "A label such as O1 counts that element's sites, in the structure's order.", "Without a U, r²SCAN can turn an insulating oxide or halide with moments into a metal.", "r²SCAN can give a metal moments that are too large, or that the real one lacks, and can choose the wrong order."], "caution": "Some of these results are doubtful; see the notes after them.", "structure": {"cell": {"a": 3.832, "c": 12}, "sites": [["Ca", "4e", 0, 0, 0.3527], ["Ru", "2a", 0, 0, 0], ["O", "4c", 0, 0.5, 0], ["O", "4e", 0, 0, 0.1688]], "relaxed_in": "r²SCAN", "starting_structure": "a calculated one from the Open Quantum Materials Database"}, "values": {"magnetic_order": "ferromagnetic", "kind_of_order_is_decided_in_this_method": false, "net_moment_μB_per_formula_unit": 2.0, "magnetisation_T": 0.26, "site_moments_μB": {"Ru": 1.08, "O1": 0.19, "O2": 0.04}, "spin_polarisation_at_fermi_level_percent": -100, "whole_band_gap_of_the_insulating_spin_eV": 0.43, "list_of_orders": [{"order": "parallel spins", "energy_meV_per_magnetic_atom": 0}, {"order": "spins opposed in none of the Ru–Ru pairs at 3.83 Å and all at 6.59 Å", "energy_meV_per_magnetic_atom": 2.9}, {"order": "spins opposed in 1/4 of the Ru–Ru pairs at 3.83 Å and 1/4 at 6.59 Å", "energy_meV_per_magnetic_atom": 4.7}, {"order": "spins opposed in half of the Ru–Ru pairs at 3.83 Å and half at 6.59 Å", "energy_meV_per_magnetic_atom": 46}, {"order": "spins opposed in all of the Ru–Ru pairs at 3.83 Å and half at 6.59 Å (0.7 μB on Ru)", "energy_meV_per_magnetic_atom": 130}]}, "measured": ["Measured on Ca2RuO4 (S-Pbca (insulating)): ordered moment 1.3 μB (for Ru, neutron powder diffraction).", "Measured on Ca2RuO4 (Pbca): ordered moment 1.3 μB (for Ru, by neutron diffraction, on a powder)."], "ground_state": {"method": "r²SCAN", "program": "dft", "energy_above_hull_meV_per_atom": 75}, "notes_on_the_results": {"notes": ["By their coarse meshes of k-points, the list's energies can be several meV off.", "The polarisation is averaged over about 0.1 eV, and is negative since it favours the minority spin.", "Another structure of this formula, a measured one (COD 1526044) in space group Pbca, lies 55 meV per atom below the crystal.", "The magnetic order is undecided, since the lowest states are too close to rank with confidence. One of them has opposed spins and no net moment, and the values are for another. The pairs that O bridges at over 140° are Ru–O–Ru at 3.83 Å (180°).", "This is the lowest state found from six collinear starts. The list's distances and energies, per Ru, are from rougher runs with fewer k-points, on the structure relaxed from parallel spins. With the full k-points, and relaxed only where that promised a gain, the best other state of short period lies 2.8 meV per Ru higher. An order that turns over less often, as with two layers up and two down, or unevenly, as with one spin in four, lies closer to parallel spins, at +1.6 meV per Ru with the full k-points, but isn't counted as the best other state. The list leaves out the state without moments, which lies at +181.", "The Ru ions lie on a symmetry axis and, by a rough count from the net moment, may have their d level partly filled, and no run started from a Jahn–Teller distortion that alternates from ion to ion. So r²SCAN could have missed a gap that needs such a distortion, or an order of the orbitals or charges.", "It is a half-metal, with its gap in the majority spin.", "The ground state leaves out spin–orbit coupling, which is strong on Ru, and can change or remove the moments, and with them the order and any gap."]}}